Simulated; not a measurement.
{"formula": "CsSc(SO4)2", "space_group": "P-3m1", "property": "Bader charges", "method": {"name": "r²SCAN, with Bader's analysis of the density", "program": "our DFT code", "known_error": "In our tests on over 100 crystals, our DFT code's and VASP's mean charges of an element differed by 0.01 e in the median, and by about 0.3 e at most, in perchlorates, where our DFT code's match a calculation with all the electrons."}, "notes": ["A Bader charge is not an oxidation state: in a salt it's usually smaller, and in an alloy it also counts how the atoms share the space.", "Our own script averages the atoms' charges, and gives any maximum of the density on a bond between two like atoms of a non-metal or metalloid to those atoms.", "The remaining notes are on the crystal's structure and ground state.", "The gap in r²SCAN is typically 20 to 30% too narrow, by our tests."], "values": {"mean_charges_e": {"Cs": 0.93, "Sc": 2.25, "S": 4.14, "O": -1.43}, "mean_basin_volumes_Å3": {"Cs": 36.2, "Sc": 8.3, "S": 3.5, "O": 17.0}}, "structure": {"cell": {"a": 5.288, "c": 8.489}, "sites": [["Cs", "1a", 0, 0, 0], ["Sc", "1b", 0, 0, 0.5], ["S", "2d", "1/3", "2/3", 0.2934], ["O", "2d", "1/3", "2/3", 0.1228], ["O", "6i", 0.1816, 0.8184, 0.3542]], "relaxed_in": "r²SCAN", "starting_structure": "a calculated one from the Materials Project"}, "ground_state": {"method": "r²SCAN", "program": "our DFT code", "energy_above_hull_meV_per_atom": 8, "magnetic_order": "none"}, "notes_on_the_results": {"notes": ["The basins leave out 9% of the cell, where the density is under 0.001 electrons per bohr³.", "The remaining notes are on the crystal's structure and ground state.", "The crystal's relaxation began in space group P321 with 12 atoms in the primitive cell, and ended within 0.03 Å of the higher symmetry of space group P-3m1.", "The crystal lies 8 meV per atom above another structure of this formula, one from OQMD in space group P-3."]}, "run_times": {"this_property": ["Our DFT code, r²SCAN single point with Bader charges (12 atoms, 240 k-points): 25 s on 4 vCPUs (Intel Xeon)."]}}